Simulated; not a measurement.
{"formula": "Co2ZnAl", "space_group": "Fm-3m", "property": "Bader charges", "method": {"name": "r²SCAN, with Bader's analysis of the density", "program": "our DFT code", "known_error": "In our tests on over 100 crystals, our DFT code's and VASP's mean charges of an element differed by 0.01 e in the median, and by about 0.3 e at most, in perchlorates, where our DFT code's match a calculation with all the electrons."}, "notes": ["A Bader charge is not an oxidation state: in a salt it's usually smaller, and in an alloy it also counts how the atoms share the space.", "Our own script averages the atoms' charges, and gives any maximum of the density on a bond between two like atoms of a non-metal or metalloid to those atoms.", "Electrons between the atoms, as in an electride, count as an atom's unless the density has a maximum there.", "The remaining notes are on the crystal's structure and ground state.", "r²SCAN puts the magnetic metals Cr, Fe and Co too low in energy beside many of their compounds, so one that has been made can seem unstable, most of all where that element is among its competing phases.", "r²SCAN can give a metal moments that are too large, or that the real one lacks, and can choose the wrong order."], "structure": {"cell": {"a": 5.685}, "sites": [["Co", "8c", 0.25, 0.25, 0.25], ["Zn", "4a", 0, 0, 0], ["Al", "4b", 0.5, 0.5, 0.5]], "relaxed_in": "r²SCAN", "starting_structure": "a calculated one from the Alexandria database"}, "values": {"mean_charges_e": {"Co": -1.0, "Zn": 0.12, "Al": 1.89}, "mean_basin_volumes_Å3": {"Co": 14.7, "Zn": 11.0, "Al": 5.6}}, "ground_state": {"method": "r²SCAN", "program": "our DFT code", "energy_above_hull_meV_per_atom": 96, "magnetic_order": "antiferromagnetic"}, "run_times": {"this_property": ["Our DFT code, r²SCAN single point with Bader charges (8 atoms, 2,916 k-points, spin-polarised): 20 s on 16 vCPUs (AMD EPYC)."]}}